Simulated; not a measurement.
{"formula": "AgZn2InTe4", "space_group": "I-42m", "property": "shifts of the vibrations at Γ with pressure", "method": {"name": "harmonic modes at Γ, from force constants by displacements in r²SCAN+rVV10, in cells with 2% less and more volume, with the shape and atoms relaxed", "program": "The DFT code, with our own scripts for the modes and their slopes", "known_error": "In our tests on 14 insulators without moments, half of 62 measured slopes, all under 10 cm⁻¹ per GPa, were met within 0.4, and nine in ten within 1.1."}, "notes": ["A Grüneisen parameter is −d ln ν/d ln V, and a slope is that times the frequency over the bulk modulus, both at zero pressure and 0 K.", "Under 50 cm⁻¹ neither a Grüneisen parameter nor a slope counts as a value, since a small error in the forces can change them much.", "In our tests, two codes' Grüneisen parameters differed by up to 0.15 for lines above 170 cm⁻¹, and mostly by up to 0.4 for those from 90 to 150, and none under 90 was compared. For a line near 90 cm⁻¹ that pressure softens fast, they were −5.9 and −4.4.", "Polar modes are taken at their transverse frequencies.", "The values leave out spin–orbit coupling.", "The remaining notes are on the crystal's structure and ground state.", "r²SCAN+rVV10 puts Cu's and Ag's filled d levels too high, so such a compound's gap is typically 0.6 to 1.1 eV too narrow, and can close.", "With spin–orbit coupling a gap in r²SCAN+rVV10 is usually too narrow, so it needn't be nearer the real one than the gap without."], "values": {"highest_mode_slope_cm-1_per_GPa": 5.6, "highest_mode_gruneisen_parameter": 1.5, "least_gruneisen_parameter_of_modes_from_50_cm-1": -0.8, "modes": [{"frequency_cm-1": 40, "symmetry": "E", "allowed_in": "Raman and infrared", "gruneisen_parameter": null, "slope_cm-1_per_GPa": null, "kinetic_energy_and_motion": "Te 45%, Ag 31%, Zn 21%"}, {"frequency_cm-1": 55, "symmetry": "B2", "allowed_in": "Raman and infrared", "gruneisen_parameter": 0.0, "slope_cm-1_per_GPa": 0.0, "kinetic_energy_and_motion": "Ag 40%, Te 35%, In 24%"}, {"frequency_cm-1": 60, "symmetry": "E", "allowed_in": "Raman and infrared", "gruneisen_parameter": -0.8, "slope_cm-1_per_GPa": -1.0, "kinetic_energy_and_motion": "Te 45%, In 29%, Zn 16%"}, {"frequency_cm-1": 62, "symmetry": "B1", "allowed_in": "Raman", "gruneisen_parameter": -0.7, "slope_cm-1_per_GPa": -0.9, "kinetic_energy_and_motion": "Zn 57%, Te 43%"}, {"frequency_cm-1": 125, "symmetry": "E", "allowed_in": "Raman and infrared", "gruneisen_parameter": 1.9, "slope_cm-1_per_GPa": 5.0, "kinetic_energy_and_motion": "Ag 45%, Te 32%, Zn 21%; stretches Ag–Te"}, {"frequency_cm-1": 126, "symmetry": "A2", "allowed_in": "neither Raman nor infrared", "gruneisen_parameter": 1.6, "slope_cm-1_per_GPa": 4.1, "kinetic_energy_and_motion": "Te 100%"}, {"frequency_cm-1": 128, "symmetry": "A1", "allowed_in": "Raman", "gruneisen_parameter": 1.6, "slope_cm-1_per_GPa": 4.1, "kinetic_energy_and_motion": "Te 100%"}, {"frequency_cm-1": 135, "symmetry": "B2", "allowed_in": "Raman and infrared", "gruneisen_parameter": 1.9, "slope_cm-1_per_GPa": 5.4, "kinetic_energy_and_motion": "Ag 45%, Te 33%, In 17%; stretches Ag–Te"}, {"frequency_cm-1": 140, "symmetry": "A1", "allowed_in": "Raman", "gruneisen_parameter": 1.4, "slope_cm-1_per_GPa": 4.0, "kinetic_energy_and_motion": "Te 100%"}, {"frequency_cm-1": 166, "symmetry": "E", "allowed_in": "Raman and infrared", "gruneisen_parameter": 1.6, "slope_cm-1_per_GPa": 5.4, "kinetic_energy_and_motion": "Zn 51%, Te 27%, In 21%; stretches Zn–Te"}, {"frequency_cm-1": 168, "symmetry": "B1", "allowed_in": "Raman", "gruneisen_parameter": 2.2, "slope_cm-1_per_GPa": 7.7, "kinetic_energy_and_motion": "Te 57%, Zn 43%; stretches Zn–Te"}, {"frequency_cm-1": 171, "symmetry": "E", "allowed_in": "Raman and infrared", "gruneisen_parameter": 1.81, "slope_cm-1_per_GPa": 6.4, "kinetic_energy_and_motion": "Te 52%, In 31%, Zn 17%"}, {"frequency_cm-1": 172, "symmetry": "E", "allowed_in": "Raman and infrared", "gruneisen_parameter": 2.19, "slope_cm-1_per_GPa": 7.8, "kinetic_energy_and_motion": "Zn 59%, Te 41%; stretches Zn–Te"}, {"frequency_cm-1": 172, "symmetry": "B2", "allowed_in": "Raman and infrared", "gruneisen_parameter": 1.48, "slope_cm-1_per_GPa": 5.2, "kinetic_energy_and_motion": "Zn 76%, Te 23%; stretches Zn–Te"}, {"frequency_cm-1": 181, "symmetry": "B2", "allowed_in": "Raman and infrared", "gruneisen_parameter": 1.5, "slope_cm-1_per_GPa": 5.6, "kinetic_energy_and_motion": "Te 50%, In 45%"}], "bulk_modulus_GPa": 49, "percent_change_of_axes_for_1_percent_of_volume": {"a": 0.35, "c": 0.31}}, "structure": {"cell": {"a": 6.259, "c": 12.526}, "sites": [["Ag", "2a", 0, 0, 0], ["Zn", "4d", 0, 0.5, 0.25], ["In", "2b", 0, 0, 0.5], ["Te", "8i", 0.2472, 0.2472, 0.1335]], "relaxed_in": "r²SCAN+rVV10", "starting_structure": "a calculated one from the Materials Project"}, "ground_state": {"method": "r²SCAN+rVV10", "program": "dft", "energy_above_hull_meV_per_atom": 10, "magnetic_order": "none"}, "notes_on_the_results": {"notes": ["A separate calculation of its harmonic spectrum, by frozen waves, found no imaginary mode at its own wavevectors."]}, "run_times": {"this_property": ["r²SCAN+rVV10 relaxation in a fixed cell, 5 runs (8 atoms, 147 k-points): from 8 s to 11 s (both of those: 3 steps) on 16 vCPUs (AMD EPYC), summing to 44 s.", "r²SCAN+rVV10 finite-difference Γ-point phonons with their ground state, 4 runs (8 atoms): from 67 s (5×5×5 k-mesh) to 2.8 min (392 k-points) on 16 vCPUs (AMD EPYC), summing to 8.6 min.", "Together these used 2.5 vCPU-hours."]}}